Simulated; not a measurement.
{"formula": "Ag2ZnSiSe4", "space_group": "I-4", "property": "infrared spectrum", "method": {"name": "r²SCAN, from the harmonic vibrations at Γ and the Born charges", "program": "dft", "known_error": "In our tests of r²SCAN on 200 measured infrared and Raman lines of 41 crystals, half of the frequencies were within 1.6% and nine in ten within 7%, soft ones worst, but no intensity was compared with a measurement."}, "notes": ["By symmetry, the optical modes are 3A, seen in Raman spectra alone; and 6B + 6E, seen in both Raman and infrared spectra.", "The lines are at their harmonic, transverse frequencies. Stability away from Γ wasn't calculated. Only some are described one by one, mostly the strongest. Intensities are areas, averaged over directions and for a mole of the formula as it's written. A relative one has the largest as 100. Brackets give the direction of the field that is absorbed. Only the main shares of the kinetic energy are given. A line with no motion named may still stretch bonds.", "The remaining notes are on the crystal's structure and ground state.", "r²SCAN puts Cu's and Ag's filled d levels too high, so such a compound's gap is typically 0.6 to 1.1 eV too narrow, and can close."], "values": {"infrared_active_lines": 12, "strongest_line_cm-1": 395, "its_intensity_km_per_mol": 769, "total_intensity_km_per_mol": 1672, "highest_polar_longitudinal_frequency_cm-1": 413, "lines": [{"frequency_cm-1": 22, "symmetry": "E (⊥ c)", "relative_intensity": 0, "raman_active": true, "kinetic_energy": "Ag 64%, Se 31%"}, {"frequency_cm-1": 128, "symmetry": "E (⊥ c)", "relative_intensity": 18, "raman_active": true, "kinetic_energy": "Se 47%, Ag 32%, Zn 17%"}, {"frequency_cm-1": 140, "symmetry": "B (∥ c)", "relative_intensity": 16, "raman_active": true, "kinetic_energy": "Se 50%, Zn 29%, Ag 21%"}, {"frequency_cm-1": 211, "symmetry": "E (⊥ c)", "relative_intensity": 24, "raman_active": true, "kinetic_energy": "Se 60%, Zn 39%"}, {"frequency_cm-1": 212, "symmetry": "B (∥ c)", "relative_intensity": 8, "raman_active": true, "kinetic_energy": "Se 67%, Zn 31%"}, {"frequency_cm-1": 388, "symmetry": "B (∥ c)", "relative_intensity": 47, "raman_active": true, "kinetic_energy": "Si 84%, Se 16%", "motion": "stretches Si–Se"}, {"frequency_cm-1": 395, "symmetry": "E (⊥ c)", "relative_intensity": 100, "raman_active": true, "kinetic_energy": "Si 83%, Se 16%", "motion": "stretches Si–Se"}], "all_absorbing_lines_cm-1": [22, 51, 59, 85, 128, 140, 158, 166, 211, 212, 388, 395], "their_relative_intensities": [0, 0, 0, 2, 18, 16, 2, 0, 24, 8, 47, 100]}, "structure": {"cell": {"a": 5.981, "c": 10.79}, "sites": [["Ag", "2a", 0, 0, 0], ["Ag", "2c", 0, 0.5, 0.25], ["Zn", "2b", 0, 0, 0.5], ["Si", "2d", 0, 0.5, 0.75], ["Se", "8g", 0.2096, 0.2645, 0.6295]], "relaxed_in": "r²SCAN", "starting_structure": "a calculated one, made by putting other elements into a structure from the Materials Project or the Crystallography Open Database and relaxing it with the learned potential PET-OMat"}, "ground_state": {"method": "r²SCAN", "program": "dft", "energy_above_hull_meV_per_atom": 6, "magnetic_order": "none"}, "notes_on_the_results": {"notes": ["The Born charges, as means over directions and each element's atoms, are 1.18 for Ag, 2.21 for Zn, 2.78 for Si and −1.84 for Se."]}, "run_times": {"this_property": ["r²SCAN DFPT Γ-point phonons, permittivity and Born charges with their ground state (8 atoms, 128 k-points, 192-point k-mesh for the field's response in a reduced basis): 6.8 min on 16 vCPUs (AMD EPYC)."]}}